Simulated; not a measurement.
{"formula": "Ba2PtAg3Sn4", "space_group": "P-4m2", "property": "optical response and colour of a metal", "method": {"name": "r²SCAN", "program": "dft", "known_error": "In our tests on 21 metals, its reflectance near 633 nm missed the measured one by 4 percentage points in the median, but by 19 to 28 in copper, TiN and AuAl₂, and in an earlier test by 38 in VN."}, "notes": ["The spectrum is that of independent particles, without local fields or spin–orbit coupling. The free electrons' damping isn't calculated, but taken as 0.1 eV. The transitions between bands are smeared by 0.1 eV, and their lifetimes, which would smooth peaks and dips, are left out.", "A reflectance is a flat surface's at normal incidence, and the colour is that of its mirror reflection in daylight. They and ε are means over polarisations. The film is free-standing and has that mean ε, and the sunlight is AM1.5G. The sphere is far smaller than the wavelength, and a value for a range is a mean over photon energy. The dip is the lowest clear local minimum from 390 to 750 nm, and its place is only rough.", "r²SCAN puts the filled d bands of Ag too high, so any transitions from them begin too low, in a true metal by some tenths of an eV.", "The lowest plasmon is taken as the first energy at which ε₁ rises through zero with an ε₂ under 2, or under 5 if that zero is sharp. The strongest peak of energy loss can lie far higher. Over 8 eV ε₁ often grazes zero, so the plasmon can be many eV wide, and another zero could have counted. Its energy hasn't been tested against measurement."], "structure": {"cell": {"a": 4.817, "c": 11.312}, "sites": [["Ba", "2g", 0, 0.5, 0.242], ["Pt", "1a", 0, 0, 0], ["Ag", "1b", 0.5, 0.5, 0], ["Ag", "2g", 0, 0.5, 0.6376], ["Sn", "1c", 0.5, 0.5, 0.5], ["Sn", "1d", 0, 0, 0.5], ["Sn", "2g", 0, 0.5, 0.8851]], "relaxed_in": "r²SCAN", "starting_structure": "a calculated one from the Alexandria database"}, "values": {"unscreened_plasma_energy_of_free_electrons_eV": 4.73, "least_unscreened_plasma_energy_over_polarisations_eV": 2.29, "polarisation_of_plasmon_and_onset": "across c", "lowest_plasmon_eV": 10.99, "interband_onset_eV": null, "reflectance_percent": {"450 nm": 44, "550 nm": 42, "633 nm": 58, "650 nm": 59}, "permittivity_at_633_nm": {"ε1": -6.1, "ε2": 11}, "dip_in_reflectance": {"wavelength_nm": 530, "reflectance_percent": 40}, "interband_ε2": {"0.5 eV": 50, "0.75 eV": 31, "1 eV": 35, "1.25 eV": 18, "1.5 eV": 15, "2 eV": 9.7, "3 eV": 9.0, "5 eV": 6.2}, "plasmonic_quality_−ε1/ε2_at_633_nm": 0.58, "colour_CIELAB": {"L*": 74, "a*": 10, "b*": 3, "C*": 11}, "sunlight_absorbed_by_an_opaque_piece_percent": 39, "daylight_through_a_10_nm_film_percent": 43, "width_of_hyperbolic_range_eV": 0.0, "absorption_of_a_small_sphere_in_water_um2_per_um3": {"400 to 700 nm": 25, "700 to 1350 nm": 6.3}, "mean_interband_ε2_from_800_to_2500_nm": 28}, "ground_state": {"method": "r²SCAN", "program": "dft", "energy_above_hull_meV_per_atom": 55, "magnetic_order": "none"}, "notes_on_the_results": {"notes": ["The free electrons' plasma energy is 4.73 eV (5.6 across c and 2.3 along c). The plasmon is given for light polarised across c, where the crystal conducts best. With the transitions between bands, the lowest plasmon lies at 10.99 eV, where that polarisation's ε₁ rises through zero and ε₂, with the free electrons' part, is 1.0.", "For light polarised across c, the ε₂ of the transitions between bands is already over 1 at 0.3 eV, the lowest energy that is looked at, so no onset is given. A clear window, in which it stays under 1 just above the plasmon, is looked for only where the plasmon lies under 5 eV.", "At 633 nm, depending on the polarisation, it reflects 61% across c and 52% along c, a contrast of 9 points.", "Between 0.5 and 5 eV, a small sphere of it in water absorbs with its most prominent peak at 2.20 eV, where its cross-section for each volume is 29 μm² per μm³ and ε is −3.5 + 8.0i for the polarisation that absorbs most. By 5 eV that cross-section has risen further, to 77. The sphere's plasmon needs ε₁ near −3.5 and a small ε₂.", "From 2.23 eV to 4.47 eV, ε₁ is negative for one polarisation and positive for another, and that is the widest of several such stretches. But to count as hyperbolic it has to be larger in size than ε₂ in both, and no such range is 0.05 eV wide. Within that stretch it comes nearest at 2.60 eV, where ε is −3.6 + 10i across c and 3.3 + 7.2i along c."]}, "run_times": {"this_property": ["r²SCAN single point with independent-particle optics (10 atoms, 256 k-points, 128-point k-mesh for the optics, 166 bands, k·p interpolation between the k-points): 2.5 min on 4 vCPUs (AMD EPYC)."]}}